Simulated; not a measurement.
{"formula": "Ni5CoS8", "space_group": "F-43m", "property": "relaxed structure and formation energy", "method": {"name": "r²SCAN", "program": "dft", "known_error": "On magnetic metals in our tests, it missed measured formation enthalpies by 0.08 eV per atom and volumes by 2% on average. Its competing phases and elements may have used any of our builds. Put on one zero, their energies agreed within 0.13 meV per atom in nine of ten, but about one magnetic run in fifty ended in another state."}, "notes": ["A learned potential took the relaxation's first steps, and DFT finished it. No distortion of lower symmetry was looked for, except any that an order of spins or orbitals brings, so the crystal may be unstable against one.", "The hull is built from a list of measured and predicted phases of these elements, in the same method. Most of those were relaxed by a learned potential and then loosely by DFT, which in a few left the potential's cell as it was.", "In our tests the cohesive energies of 22 transition metals missed by 0.4 eV per atom on average, and a compound carries its elements' errors in proportion.", "The states at the Fermi level are averaged over about 0.1 eV.", "A label such as Ni1 counts that element's sites, in the structure's order.", "Our list of phases has no other structure of this formula, so none was compared.", "The relaxed crystal is itself among the listed phases, one from the Materials Project.", "Without a U, r²SCAN can turn an insulating sulfide or selenide with moments into a metal, as r²SCAN did GaV₄S₈ in our tests, though most such metals had no gap in HSE06 either.", "r²SCAN can give a metal moments that are too large, or that the real one lacks, and can choose the wrong order."], "values": {"formation_energy_eV_per_atom": -0.487, "energy_above_hull_meV_per_atom": 18, "cohesive_energy_eV_per_atom": 4.17, "band_gap_eV": 0.0, "states_at_fermi_level_per_eV_per_atom": 0.34, "unenhanced_sommerfeld_coefficient_mJ_per_K2_per_mol_of_atoms": 0.8, "density_g_per_cm3": 4.77, "volume_Å3_per_atom": 15.14, "magnetic_order": "ferrimagnetic", "kind_of_order_is_decided_in_this_method": true, "net_moment_μB_per_formula_unit": 0.61, "dimensions_of_bonding": 3, "is_polar": false, "nearest_neighbours_Å": {"Co–S": 2.18, "Ni–S": 2.18}, "neighbours": {"Ni1": "4 S at 2.18 Å [NiS₄ tetrahedron]", "Ni2": "6 S (3 at 2.29 and 3 at 2.30 Å) [NiS₆ octahedron, angles 86 to 94°]", "Co": "4 S at 2.18 Å [CoS₄ tetrahedron]", "S1": "1 Co at 2.18 Å and 3 Ni at 2.30 Å", "S2": "4 Ni (1 at 2.18 and 3 at 2.29 Å)"}, "shortest_distances_of_other_pairs_Å": {"Ni–Ni": 3.34, "Ni–Co": 3.92}, "lowest_mixture_of_other_formulas": [{"formula": "Ni3S4", "space_group": "Fd-3m", "share_of_atoms": 0.5, "formation_energy_eV_per_atom": -0.484, "structure_is_from": "the Materials Project"}, {"formula": "Ni2CoS4", "space_group": "Imma", "share_of_atoms": 0.5, "formation_energy_eV_per_atom": -0.526, "structure_is_from": "the Materials Project"}], "energy_above_that_mixture_meV_per_atom": 18}, "structure": {"cell": {"a": 9.465}, "sites": [["Ni", "4a", 0, 0, 0], ["Ni", "16e", 0.6253, 0.6253, 0.6253], ["Co", "4c", 0.25, 0.25, 0.25], ["S", "16e", 0.383, 0.383, 0.383], ["S", "16e", 0.8669, 0.8669, 0.8669]], "relaxed_in": "r²SCAN", "before_relaxation": {"source": "a calculated one from the Materials Project", "space_group": "F-43m", "cell": {"a": 9.422}, "sites": [["Ni", "4a", 0, 0, 0], ["Ni", "16e", 0.6248, 0.6248, 0.6248], ["Co", "4c", 0.25, 0.25, 0.25], ["S", "16e", 0.3816, 0.3816, 0.3816], ["S", "16e", 0.8667, 0.8667, 0.8667]]}}, "notes_on_the_results": {"notes": ["Through its 4 S, Ni1 shares corners with 12 Ni (Ni–S–Ni 123°). Through its 6 S, Ni2 shares edges with 6 Ni, and corners with 3 Ni (Ni–S–Ni 123°) and 3 Co. Through its 4 S, Co shares corners with 12 Ni.", "The formation energy is relative to ferromagnetic fcc Ni, ferromagnetic fcc Co (lower in r²SCAN than its usual form) and orthorhombic S₈."]}, "run_times": {"relaxation_and_ground_state": ["The learned potential PET-OMat, first guess at the structure, which DFT may not use (14 atoms): 12 s on 4 vCPUs (Intel Xeon).", "r²SCAN single point, 8 runs (14 atoms, spin-polarised): from 39 s (6×6×6 k-mesh, light settings) to 3.6 min (4×4×4 k-mesh, light settings) on 4 vCPUs, summing to 18 min.", "r²SCAN single point (14 atoms, 6×6×6 k-mesh, spin-polarised, light settings): 91 s on 16 vCPUs (AMD EPYC).", "r²SCAN relaxation (14 atoms, 6×6×6 k-mesh, spin-polarised, 5 steps): 9 s on 16 vCPUs (AMD EPYC).", "r²SCAN relaxation, 2 runs (28 atoms, 96 k-points, spin-polarised, 6 steps): 6 to 7 s each on one H100 GPU.", "r²SCAN single point, 13 runs: from 5 s (14 atoms, 6×6×6 k-mesh, light settings) to 3.6 min (28 atoms, 216 k-points, spin-polarised) on 4 vCPUs, summing to 13 min.", "r²SCAN single point, 2 runs (28 atoms, 108 k-points, spin-polarised, light settings): 27 to 60 s each on 16 vCPUs (AMD EPYC).", "r²SCAN single point, with its SCF unconverged (14 atoms, 6×6×6 k-mesh, spin-polarised, light settings): 9.2 min on 4 vCPUs (Intel Xeon 6975P-C).", "r²SCAN single point with band energies (14 atoms, 432 k-points, bands at 45 k-points, spin-polarised): 16 s on 16 vCPUs (AMD EPYC).", "r²SCAN single point with band energies, 3 runs (14 atoms, 432 k-points, spin-polarised): from 30 s (bands at 19 k-points) to 43 s (bands at 25 k-points) on 4 vCPUs (Intel Xeon 6975P-C), summing to 1.7 min.", "Together these used 3.7 vCPU-hours and 12 s of an H100."]}}